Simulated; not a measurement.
{"formula": "RaAu2(SO4)4", "space_group": "C2/m", "property": "Mössbauer parameters", "of": {"nucleus": "197Au"}, "method": {"name": "r²SCAN", "program": "dft", "known_error": "Those of linear gold(I) were 11 to 38% too small, and those of square-planar gold(III) up to 1.9 mm/s off, most of all where the measured one is near zero."}, "notes": ["Spin–orbit coupling is left out, which can move the gradients at and beside Au. In our tests it moved some heavy elements' by next to nothing, and Bi's in Bi₂Se₃ by over half.", "The remaining notes are on the crystal's structure and ground state.", "Nearly all the compounds of Ra from which the hull is built are copies of like elements' compounds, so a missing competing phase is likelier than usual.", "In our tests on compounds of Rh, Ir, Pd, Pt or Au with oxygen or a halogen, the gap in r²SCAN was typically 30 to 50% narrower than HSE06's, which may itself be too wide."], "structure": {"cell": {"a": 9.905, "b": 9.169, "c": 9.385, "beta": 112.37}, "sites": [["Ra", "2a", 0, 0, 0], ["Au", "2c", 0, 0, 0.5], ["Au", "2d", 0, 0.5, 0.5], ["S", "8j", 0.1564, 0.2495, 0.7217], ["O", "8j", 0.0216, 0.3484, 0.6604], ["O", "8j", 0.1364, 0.1648, 0.8414], ["O", "8j", 0.1557, 0.1512, 0.5889], ["O", "8j", 0.2111, 0.1668, 0.2362]], "relaxed_in": "r²SCAN", "starting_structure": "a guess, made by putting other elements into another crystal's structure, with its cell estimated from like compounds, by learned potentials and a fit to DFT's volumes"}, "values": {"sites": {"Au1": {"isomer_shift_mm_per_s": null, "quadrupole_splitting_mm_per_s": 1.0, "Vzz_1e21_V_per_m2": 9.44, "asymmetry": 0.01, "Vzz_axis": "at 89° to its shortest bond (to O)"}, "Au2": {"isomer_shift_mm_per_s": null, "quadrupole_splitting_mm_per_s": 0.89, "Vzz_1e21_V_per_m2": 8.4, "asymmetry": 0.07, "Vzz_axis": "at 88° to its shortest bond (to O)"}}}, "ground_state": {"method": "r²SCAN", "program": "dft", "energy_above_hull_meV_per_atom": 0, "magnetic_order": "none"}, "notes_on_the_results": {"notes": ["The parameters are for atoms at rest. Velocities are for the γ ray of 77.3 keV. The splitting has the sign of eQVzz, for the ground level's tabulated quadrupole moment Q of +547 mb (Stone, IAEA, INDC(NDS)-0833, 2021). A site's number counts its element's sites in the structure's order.", "At Au1 the isomer shift comes out as −0.01 mm/s.", "At Au2 the isomer shift comes out as −0.05 mm/s.", "By Löwdin's projections in the DFT code, Au1's d orbitals hold 9.00 electrons, and dxy + dx²−y² − (dxz + dyz)/2 − dz² is −0.73, with z along the axis of Vzz; Au2's d orbitals hold 8.99 electrons, and dxy + dx²−y² − (dxz + dyz)/2 − dz² is −0.73, with z along the axis of Vzz. These counts move charge from anions to cations, so they compare only between sites with like neighbours, and to about 0.03 electron. A positive imbalance makes Vzz more positive, but uneven p orbitals, which aren't counted, often outweigh it.", "The isomer shift is against a source in Pt, from the density at the nucleus by a straight line that is fitted to the measured shifts of 12 sites. It misses those by nearly a fifth of their range, so the shift isn't given as a value."]}, "run_times": {"this_property": ["r²SCAN single point with electric field gradients (23 atoms, 96 k-points): 36 s on 4 vCPUs (Intel Xeon).", "r²SCAN single point (23 atoms, 96 k-points): 27 s on 16 vCPUs (Intel Xeon).", "Together these used 9.6 vCPU-minutes."]}}